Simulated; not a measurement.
{"formula": "MgIrAl5", "space_group": "P4/mmm", "property": "relaxed structure and formation energy", "method": {"name": "r²SCAN", "program": "dft", "known_error": "On alloys and other crystals with few anions or none in our tests, it missed measured formation enthalpies by 0.05 eV per atom and volumes by 1.5% on average. Its competing phases and elements may have used any of our builds. Put on one zero, their energies agreed within 0.13 meV per atom in nine of ten, but about one magnetic run in fifty ended in another state."}, "notes": ["A learned potential took the relaxation's first steps, and DFT finished it. No distortion of lower symmetry was looked for, except any that an order of spins or orbitals brings, so the crystal may be unstable against one.", "The values with spin–orbit coupling rest on a further run, with no atom moved. All the others leave it out.", "The hull is built from a list of measured and predicted phases of these elements, in the same method. Most of those were relaxed by a learned potential and then loosely by DFT, which in a few left the potential's cell as it was.", "In our tests the cohesive energies of 22 transition metals missed by 0.4 eV per atom on average, and a compound carries its elements' errors in proportion.", "The states at the Fermi level are averaged over about 0.1 eV.", "A label such as Al1 counts that element's sites, in the structure's order.", "The formation energy is relative to hcp Mg, fcc Ir and fcc Al.", "Our list of phases has no other structure of this formula, so none was compared."], "values": {"formation_energy_eV_per_atom": -0.383, "energy_above_hull_meV_per_atom": 51, "cohesive_energy_eV_per_atom": 4.21, "band_gap_eV": 0.0, "states_at_fermi_level_per_eV_per_atom": 0.29, "unenhanced_sommerfeld_coefficient_mJ_per_K2_per_mol_of_atoms": 0.69, "density_g_per_cm3": 4.92, "volume_Å3_per_atom": 16.94, "magnetic_order": "none", "formation_energy_with_spin_orbit_eV_per_atom": -0.38, "band_gap_with_spin_orbit_eV": 0.0, "states_at_fermi_level_with_spin_orbit_per_eV_per_atom": 0.29, "dimensions_of_bonding": 3, "is_polar": false, "nearest_neighbours_Å": {"Ir–Al": 2.52, "Al–Al": 2.69, "Mg–Al": 2.86}, "neighbours": {"Mg": "12 Al (8 at 2.86 and 4 at 3.02 Å)", "Ir": "8 Al at 2.52 Å [cube]", "Al1": "8 Al at 2.86 Å and 4 Mg at 3.02 Å [cuboctahedron]", "Al2": "2 Ir at 2.52 Å, 7 Al (1 at 2.69, 2 at 2.86 and 4 at 3.02 Å) and 2 Mg at 2.86 Å"}, "shortest_distances_of_other_pairs_Å": {"Mg–Ir": 3.25}, "lowest_mixture_of_other_formulas": [{"formula": "Ir2Al9", "space_group": "P2_1/c", "share_of_atoms": 0.698, "formation_energy_eV_per_atom": -0.549, "structure_is_from": "the Materials Project"}, {"formula": "Mg3Al2", "space_group": "P4_132", "share_of_atoms": 0.238, "formation_energy_eV_per_atom": -0.018, "structure_is_from": "OQMD"}, {"formula": "IrAl3", "space_group": "P6_3/mmc", "share_of_atoms": 0.064, "formation_energy_eV_per_atom": -0.742, "structure_is_from": "the Materials Project"}], "energy_above_that_mixture_meV_per_atom": 51}, "structure": {"cell": {"a": 4.27, "c": 6.503}, "sites": [["Mg", "1a", 0, 0, 0], ["Ir", "1b", 0, 0, 0.5], ["Al", "1c", 0.5, 0.5, 0], ["Al", "4i", 0, 0.5, 0.2933]], "relaxed_in": "r²SCAN", "before_relaxation": {"source": "a guess, made by putting other elements into a known structure and scaling its cell", "space_group": "P4/mmm", "cell": {"a": 4.26, "c": 6.883}, "sites": [["Mg", "1a", 0, 0, 0], ["Ir", "1b", 0, 0, 0.5], ["Al", "1c", 0.5, 0.5, 0], ["Al", "4i", 0, 0.5, 0.3012]]}}, "notes_on_the_results": {"notes": ["No lower state came from starting with parallel or opposed spins."]}, "run_times": {"relaxation_and_ground_state": ["The learned potential PET-MAD, first guess at the structure, which DFT may not use (7 atoms): 17 s on 4 vCPUs (AMD EPYC).", "r²SCAN single point, 9 runs: from 5 s (7 atoms, 256 k-points, light settings) to 15 s (14 atoms, 128 k-points, spin-polarised, light settings) on 4 vCPUs (Intel Xeon), summing to 86 s.", "r²SCAN relaxation (7 atoms, 288 k-points, 6 steps): 12 s on 4 vCPUs (Intel Xeon).", "r²SCAN relaxation (7 atoms, 720 k-points, 5 steps): 6 s on 16 vCPUs (Intel Xeon).", "r²SCAN single point with band energies (7 atoms, 384 k-points, bands at 186 k-points): 12 s on 4 vCPUs (Intel Xeon).", "r²SCAN single point with density of states (7 atoms, 245 k-points, 1,960-point k-mesh for the density of states): 11 s on 4 vCPUs (Intel Xeon).", "r²SCAN+SOC single point with density of states (7 atoms, 245 k-points, 1,960-point k-mesh for the density of states): 7 s on 16 vCPUs (AMD EPYC).", "Together these used 13 vCPU-minutes."]}}